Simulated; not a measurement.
{"formula": "Y3Sc4Se8", "space_group": "C2/m", "property": "orbital make-up of the electronic states", "method": {"name": "r²SCAN, with Löwdin's projections of the states", "program": "our DFT code", "known_error": "In our tests on 61 crystals, our DFT code and VASP agreed within 0.05 eV on a centre and 1 point on a share nine times in ten, but another choice of orbitals often changes a share by 10 to 60% of itself, and typically moves a centre by 0.1 eV, or by 0.3 for an early metal's d and 0.7 for a metal's p."}, "notes": ["Our DFT code projects the states on free atoms' orbitals, made orthogonal by Löwdin's method, and our own script averages over energy, so counts and shares are approximate.", "A shell's centre is the mean energy of the middle 80% of its filled states, over all its element's atoms, and its marks are the means around their 10% and 90% points. Its count includes its share of the bonds, so a formally empty shell has one too.", "Energies are from the Fermi level, and states are counted down to −17 eV. A shell may have gaps between its marks, so its centre is a mean and needn't be a level. Weight in a distant band can pull a mark far out, and the centre too.", "Densities of states are of both spins, and are converged to about 5%, except beside narrow peaks and in dips. Those at the Fermi level are averaged over about 0.1 eV, so beside a steep edge they take in its tail.", "The rest of the states lies in shells that aren't named, such as most elements' outer s, or in no orbital, as between the atoms. Most metals' empty p shells aren't projected on, so their neighbours' counts and shares take in part of that weight.", "The d shells of Y and Sc are wide enough to take in part of the neighbours' states, so their weight in the filled states and at the Fermi level can be too high.", "These states are calculated without spin–orbit coupling, which would split Se 4p."], "values": {"filled_shells": {"Y 4d": {"electrons_per_atom": 2.1, "centre_eV": null, "lower_mark_eV": null, "upper_mark_eV": -0.4}, "Sc 3d": {"electrons_per_atom": 1.8, "centre_eV": -3.27, "lower_mark_eV": null, "upper_mark_eV": -0.2}, "Se 4p": {"electrons_per_atom": 4.7, "centre_eV": -4.79, "lower_mark_eV": -6.2, "upper_mark_eV": -3.5}}, "states_at_the_fermi_level_per_eV_per_atom": 0.47, "mean_states_per_eV_per_atom_in_ranges_from_the_fermi_level": {"−1.5 to 0 eV": 0.22, "−0.3 to 0 eV": 0.39, "0 to 0.3 eV": 0.58, "0 to 1.5 eV": 1.03}, "shares_at_the_fermi_level_percent": {"Sc 3d": 62, "Y 4d": 25, "Se 4p": 7, "the rest": 6}, "states_at_the_fermi_level_per_eV_per_atom_of_its_element": {"Y 4d": 0.59, "Sc 3d": 1.1, "Se 4p": 0.064}}, "structure": {"cell": {"a": 11.184, "b": 11.177, "c": 7.879, "beta": 134.73}, "sites": [["Y", "2a", 0, 0, 0], ["Y", "4f", 0.25, 0.25, 0.5], ["Sc", "2b", 0, 0.5, 0], ["Sc", "2d", 0, 0.5, 0.5], ["Sc", "4e", 0.25, 0.25, 0], ["Se", "4g", 0, 0.255, 0], ["Se", "4h", 0, 0.2525, 0.5], ["Se", "4i", 0.2574, 0, 0.0049], ["Se", "4i", 0.2573, 0, 0.5099]], "relaxed_in": "r²SCAN", "starting_structure": "a calculated one from the Alexandria database"}, "ground_state": {"method": "r²SCAN", "program": "our DFT code", "energy_above_hull_meV_per_atom": 28, "magnetic_order": "none"}, "notes_on_the_results": {"notes": ["Part of Y 4d lies far down, among the s bands, which pull its lower mark down to −12.0 eV, and can pull its centre too, which comes out at −4.51 eV, so neither is given as a value.", "Part of Sc 3d lies far down, among the s bands, which pull its lower mark down to −8.6 eV, so that isn't given as a value.", "Within 1.5 eV of the Fermi level the density of states, per eV and atom and averaged over about 0.1 eV, is highest (1.58) at the upper end of that range. Within 1.5 eV of the Fermi level it is lowest (0.027) at the lower end of that range."]}, "run_times": {"this_property": ["Our DFT code, r²SCAN single point with density of states (15 atoms, 252 k-points, 1,200-point k-mesh for the density of states): 2.0 min on 16 vCPUs (Intel Xeon)."]}}